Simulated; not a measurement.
{"formula": "Ag2Mn3(P2O7)2", "space_group": "P-1", "property": "altermagnetism and spin splitting", "method": {"name": "r²SCAN+U (U = 1.7 eV on Mn)", "program": "dft", "known_error": "Its classing of a given order agreed with a second analysis for all 137 antiferromagnets in our tests, so it is as sure as the calculated order and structure."}, "notes": ["The remaining notes are on the crystal's structure and ground state.", "In our tests on oxides of divalent Mn or Ni, the gap in r²SCAN with a U was mostly too narrow, by up to 1.8 eV.", "r²SCAN+U can choose the wrong magnetic order, or give one to a crystal that really has none."], "structure": {"cell": {"a": 5.401, "b": 6.603, "c": 16.377, "alpha": 80.62, "beta": 81.73, "gamma": 72.74}, "sites": [["Ag", "2i", 0.082, 0.2785, 0.3711], ["Ag", "2i", 0.3876, 0.7396, 0.5227], ["Mn", "2i", 0.2404, 0.0326, 0.1633], ["Mn", "2i", 0.3344, 0.7105, 0.9253], ["Mn", "2i", 0.4833, 0.3736, 0.6937], ["P", "2i", 0.0874, 0.237, 0.583], ["P", "2i", 0.1257, 0.557, 0.1801], ["P", "2i", 0.222, 0.2178, 0.9603], ["P", "2i", 0.3319, 0.9056, 0.7195], ["O", "2i", 0.0188, 0.6762, 0.0938], ["O", "2i", 0.0788, 0.1585, 0.044], ["O", "2i", 0.1096, 0.0532, 0.6626], ["O", "2i", 0.0959, 0.472, 0.7566], ["O", "2i", 0.1741, 0.8578, 0.801], ["O", "2i", 0.1902, 0.1235, 0.5061], ["O", "2i", 0.2026, 0.6492, 0.4108], ["O", "2i", 0.2558, 0.3784, 0.5937], ["O", "2i", 0.2746, 0.6996, 0.2038], ["O", "2i", 0.3107, 0.3445, 0.1581], ["O", "2i", 0.368, 0.3803, 0.964], ["O", "2i", 0.3936, 0.0244, 0.9202], ["O", "2i", 0.4658, 0.7115, 0.6735], ["O", "2i", 0.4772, 0.9684, 0.2742]], "relaxed_in": "r²SCAN+U (U = 1.7 eV on Mn)", "starting_structure": "a measured one from the Crystallography Open Database"}, "values": {"is_altermagnet": false, "largest_spin_moment_within_a_sphere_μB": 4.28}, "ground_state": {"method": "r²SCAN+U", "program": "dft", "energy_above_hull_meV_per_atom": 0, "magnetic_order": "antiferromagnetic"}, "notes_on_the_results": {"notes": ["In the calculated order, spins are opposed in all of the Mn1–Mn2 pairs at 3.29 Å and in none of the Mn1–Mn3 pairs at 3.39 Å. An element's sites are numbered as they come in the structure. The real crystal's pattern can be another.", "It isn't an altermagnet, since a translation takes one spin's atoms to the other's, which makes the two spins' bands the same at every k-point. None of the orders that were searched is one."]}}